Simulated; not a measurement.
{"formula": "SrNiF6", "space_group": "R-3m", "property": "doping limits", "method": {"name": "r²SCAN supercells of the charged native defects, at one k-point, corrected for their size, and set against HSE06's band edges", "program": "VASP 6.6.1, with our DFT code for the band edges and the permittivity, and pydefect 0.10.1 for the correction", "known_error": "Where two crystals' limits differed by 0.75 eV or more, the one with the lower value had reached the higher measured carrier density in 26 of 26 p-type pairs, mostly against three oxides, and 36 of 47 n-type ones, and in wide gaps the limits can be too hopeful by 0.7 eV or more."}, "notes": ["A limit is the Fermi level at which the first of these native defects costs nothing, and says nothing of whether a dopant dissolves or is shallow. The growth may be as rich in F as the element is at 0 K, and isn't limited by the hot gas.", "The remaining notes are on the crystal's structure and ground state.", "The gap of a halide in r²SCAN is typically 25 to 35% too narrow, by our tests."], "caution": "Some of these results are doubtful; see the notes after them.", "values": {"host_band_gap_eV": 3.94, "p_type_limit_above_valence_band_eV": 0.15, "n_type_limit_below_conduction_band_eV": null, "growth_for_these_limits": "the best for each doping", "are_only_lower_bounds": true}, "structure": {"cell": {"a": 7.106, "c": 6.625}, "sites": [["Sr", "3a", 0, 0, 0], ["Ni", "3b", 0, 0, 0.5], ["F", "18h", 0.115, 0.885, 0.6614]], "relaxed_in": "r²SCAN", "starting_structure": "a measured one from the Crystallography Open Database"}, "ground_state": {"method": "r²SCAN", "program": "our DFT code", "energy_above_hull_meV_per_atom": 0, "magnetic_order": "none"}, "notes_on_the_results": {"notes": ["The limits are from vacancies of Sr, Ni and F; the vacancy of a whole NiF₆ ion; interstitial Sr, Ni and F; the antisites F on Sr, F on Ni, Sr on F, Ni on F, Ni on Sr and Sr on Ni. Net charges are in brackets, with any spin. With its electrons paired, each is taken at its usual charges, or, if it has none, at growing charges of both signs, up to one that is too great for it, and beyond 4 only as far as its ions' full charges lead. Unpaired electrons are tried where one of those states has a level for them. A listed state needn't be the defect's stable one anywhere in the gap, and at a high charge may include carriers that the host traps beside it. High spins are tried on an added Ni atom, but seldom on those around a defect. No molecular ion was calculated as an interstitial. The supercell has 72 atoms, and its images lie 9.7 Å apart. There, at one mean-value k-point, away from Γ, VASP relaxed 94 defect structures with PBEsol, and then, with r²SCAN, each defect's best at each charge that it held. A relaxation stops, often at its first step in the second functional, once it is predicted to gain under 4 meV more in the first or 8 meV in the second, and that gain is counted. One that runs out of steps may have up to 50 meV left. The size correction (after Kumagai and Oba) uses a static permittivity of 7.5 to 10.2 by axis.", "Aligned by the mean electrostatic potential, HSE06's valence-band top lies 1.26 eV below r²SCAN's, and its conduction-band bottom 0.69 eV above r²SCAN's, whose gap is 1.98 eV with the supercell's settings. In compounds of Ni, HSE06's gap may err either way, and the limits with it, which we haven't checked. The chemical potentials are bounded by the crystal's competing phases, calculated in our DFT code with r²SCAN at 0 K. Any lower form of its own formula is ignored.", "p-type limit: 0.15 eV, counted from the valence-band top into the gap. With the Fermi level there, the NiF₆ vacancy (2+) costs nothing. By HSE06's edges that is too near the edge to tell whether p-type doping is hindered. This is in the growth that favours p-type doping most, with chemical potentials, counted from the elements at 0 K, of −14.11 eV for Sr, −7.85 eV for Ni and 0.00 eV for F, in equilibrium with F₂ and solid NiF₄ (structure by analogy). The limit depends on how stable solid NiF₄ really is, for which only a predicted structure was used.", "In that growth, with the Fermi level at the valence-band top, the formation energies, in the order in which the donors would pin it, are −0.31 eV for the NiF₆ vacancy (2+), −0.05 eV for interstitial F (+), 0.26 eV for the F vacancy (+), 1.85 eV for interstitial Ni (4+), 1.56 eV for interstitial Ni (2+, spin 1), 4.28 eV for Ni on F (3+), 3.83 eV for Ni on F (2+, spin 3/2), 3.90 eV for interstitial Sr (2+), 3.19 eV for interstitial Ni (+, spin 3/2), 4.67 eV for F on Ni (+), 5.87 eV for interstitial Sr (+, spin 1/2) and 7.44 eV for Ni on F (+). Where a defect costs more at a greater charge, by these energies it never takes that charge with the Fermi level in the gap. For a lower form of interstitial Sr (2+), Sr on F (+), Sr on F (3+), a lower form of Ni on F (+) and a lower form of Ni on F (2+, spin 3/2) there is only a rough estimate from PBEsol, by which each would pin the Fermi level later. Around the NiF₆ vacancy (2+), its 2 nearest Sr (at first 3.31 Å away) move about 0.25 Å outwards, counted from where the ion's middle was.", "n-type limit: not settled, since a calculation gave no energy for interstitial F (−), which might pin first. The structures that did settle put it at −0.28 eV or more, counted from the conduction-band bottom into the gap. Only with the Fermi level at that value would the Sr vacancy (2−) cost nothing. This is with chemical potentials, counted from the elements at 0 K, of −10.44 eV for Sr, −4.67 eV for Ni and −1.14 eV for F, in equilibrium with solid SrNiF₅ (structure by analogy) and solid SrF₂ from the Materials Project. The limit depends on how stable solid SrNiF₅ really is, for which only a predicted structure was used.", "In that growth, with the Fermi level at the conduction-band bottom, the formation energies, in the order in which the acceptors would pin it, are 0.56 eV for the Sr vacancy (2−), 2.82 eV for F on Sr (3−), 3.84 eV for the Ni vacancy (4−), 2.23 eV for F on Sr (2−, spin 1/2), 2.31 eV for Sr on Ni (2−), 3.92 eV for the Ni vacancy (3−, spin 1/2), 5.01 eV for F on Ni (3−), 5.57 eV for F on Ni (2−, spin 1/2), 3.81 eV for the Sr vacancy (−, spin 1/2), 3.90 eV for Sr on Ni (−, spin 1/2), 4.18 eV for F on Sr (−, spin 1) and 6.50 eV for F on Ni (−, spin 1). Where a defect costs more at a greater charge, by these energies it never takes that charge with the Fermi level in the gap. For F on Ni (5−) there is only a rough estimate from PBEsol, by which it would pin the Fermi level later. Around the Sr vacancy (2−), its 12 nearest F (at first 2.65 to 2.69 Å away) move about 0.1 Å outwards.", "Interstitial Ni (3+), F on Sr (+), F on Ni (3+), F on Ni (2+), Ni on F (5+), Ni on F (4+), Ni on Sr (2+) and Ni on Sr (+) are left out, since each doesn't hold that charge here, and takes electrons from the valence band or from distant atoms. The F vacancy (−), F on Ni (4−), Sr on F (−) and Ni on F (−) are left out, since each doesn't hold that charge here, and gives electrons to the conduction band or to distant atoms. Whether a defect holds a charge was tested only in PBEsol or r²SCAN, so a state that is left out might be held with the Fermi level between r²SCAN's band edge and HSE06's. The p-type limit lies beyond r²SCAN's own band edge, so such a state could pin the Fermi level sooner. One of the runs for each of Ni on F (5+) and F on Ni (3−) gave no usable energy, so a cheaper form may have been missed. A hole or an electron in a wide orbital that is made of a band's own states is taken to move with that band's edge from r²SCAN to HSE06. The formation energies above include that change, which is 1.26 eV for the Sr vacancy (−, spin 1/2).", "A self-trapped hole in the perfect crystal, which isn't counted here, costs nothing with the Fermi level 0.66 eV above the valence-band top, so by this method it pins the Fermi level there first.", "The remaining notes are on the crystal's structure and ground state.", "An estimate puts this formula's other structure higher. It rests on a stored DFT result in our DFT code's r²SCAN."]}, "run_times": {"this_property": ["Our DFT code, r²SCAN single point (8 atoms, 100 k-points): 7 s on 4 vCPUs (AMD EPYC).", "Our DFT code, HSE06 single point with band energies (8 atoms, 5×5×5 k-mesh, bands at 3 k-points): 30 s on 16 vCPUs (AMD EPYC).", "Our DFT code, r²SCAN single point with band energies (8 atoms, 176 k-points, bands at 4 k-points): 6 s on 4 vCPUs (AMD EPYC).", "Our DFT code, r²SCAN DFPT Γ-point phonons, permittivity and Born charges with their ground state (8 atoms, 160 k-points, further k-points of its own for the field's response): 22 s on 16 vCPUs (AMD EPYC).", "pydefect, finite-size charge corrections, 121 runs: 2 to 4 s each on 4 vCPUs, summing to 5.8 min.", "Its runs, timed or not, include those on the perfect crystal, and any on an element, but not those behind its hull of competing phases."]}}